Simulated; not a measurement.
{"formula": "Am2(CO3)2(C2O4)·2H2O", "space_group": "Amm2", "property": "magnetic ground state among collinear orders", "method": {"name": "r²SCAN", "program": "dft", "known_error": "On compounds of Ce, Yb and the actinides in our tests, it told rightly whether a magnet has a net moment or is an antiferromagnet in 29 of 41, and gave moments to 30 of 43 that have no magnetic order."}, "notes": ["The formula unit of a net moment is AmH₂C₂O₆.", "The moments are spins alone, and a site's is that within a sphere whose radius is about 0.4 of its atom's shortest bond.", "The values with spin–orbit coupling rest on a further run, with no atom moved and the spins started along c. All the others leave it out.", "Nearly all the compounds of Am from which the hull is built are copies of like elements' compounds, so a missing competing phase is likelier than usual.", "A partly filled 5f shell has several states in r²SCAN, and a calculation can end in one that is up to 0.1 eV per atom above the lowest, with another gap and another ranking of the magnetic orders. In our tests against measurement, r²SCAN bound trivalent americium too weakly, by about 0.8 eV for each Am atom, and tetravalent by 0.4. So it can make americium divalent where it really isn't.", "The moments on americium are the spins alone, without the orbital moment. In trivalent americium, the usual kind, the orbital moment cancels the spin, so americium may really have no moment.", "r²SCAN puts the filled 5f levels of americium too high and the empty ones too low, so the real gap may be much wider than r²SCAN's, as it was by 1.5 to 2 eV in our tests of three dioxides."], "caution": "Some of these results are doubtful; see the notes after them.", "values": {"magnetic_order": "ferromagnetic", "kind_of_order_is_decided_in_this_method": false, "net_moment_μB_per_formula_unit": 6.0, "magnetisation_T": 0.46, "site_moments_μB": {"Am": 5.58}, "with_spin_orbit": {"sizes_of_spin_moments_μB": {"Am": 5.4}, "net_spin_moment_μB_per_formula_unit": 5.84}, "without_it_on_the_same_k_points": {"sizes_of_spin_moments_μB": {"Am": 5.58}, "net_spin_moment_μB_per_formula_unit": 6.0}, "list_of_orders": [{"order": "parallel spins", "energy_meV_per_magnetic_atom": 0}, {"order": "spins opposed in none of the Am–Am pairs at 4.24 Å, none at 4.86 Å and all at 6.43 Å", "energy_meV_per_magnetic_atom": 0.1}, {"order": "spins opposed in half of the Am–Am pairs at 4.24 Å, none at 4.86 Å and none at 6.43 Å", "energy_meV_per_magnetic_atom": 1.4}, {"order": "spins opposed in half of the Am–Am pairs at 4.24 Å, none at 4.86 Å and all at 6.43 Å", "energy_meV_per_magnetic_atom": 1.6}, {"order": "spins opposed in none of the Am–Am pairs at 4.24 Å, all at 4.86 Å and none at 6.43 Å", "energy_meV_per_magnetic_atom": 3.8}]}, "structure": {"cell": {"a": 4.864, "b": 15.49, "c": 8.065}, "sites": [["Am", "4d", 0, 0.2077, 0], ["H", "4d", 0, 0.0958, 0.3979], ["H", "4d", 0, 0.0961, 0.5975], ["C", "2a", 0, 0, 0.0942], ["C", "2a", 0, 0, 0.9002], ["C", "4e", 0.5, 0.2302, 0.8104], ["O", "4d", 0, 0.0721, 0.1651], ["O", "4d", 0, 0.0722, 0.8298], ["O", "4d", 0, 0.1313, 0.4974], ["O", "4e", 0.5, 0.191, 0.9531], ["O", "8f", 0.2671, 0.2489, 0.7484]], "relaxed_in": "r²SCAN", "starting_structure": "a guess, made by putting other elements into another crystal's structure, with its cell estimated from like compounds, by learned potentials and a fit to DFT's volumes"}, "ground_state": {"method": "r²SCAN", "program": "dft", "energy_above_hull_meV_per_atom": 0}, "notes_on_the_results": {"notes": ["By their coarse meshes of k-points, the list's energies can be several meV off.", "The magnetic order is undecided, since the lowest states are too close to rank with confidence. One of them has opposed spins and no net moment, and the values are for another. The pairs that O bridges at over 140° are Am–O–Am at 4.86 Å (159°).", "This is the lowest state found from 13 collinear starts. The list's distances and energies, per Am, are from rougher runs with fewer k-points, on the structure relaxed from parallel spins. With the full k-points, and relaxed only where that promised a gain, the best other state lies 0.1 meV per Am higher. The gap depends on the order: in r²SCAN and on the same k-points, another state, with opposed spins and no net moment, has a gap that is 0.06 eV wider. In the rougher runs, an opposed order at +3.8 meV per Am has a gap in r²SCAN that is 0.15 eV wider than parallel spins'. The list leaves out further states, from +2.8 up."]}}